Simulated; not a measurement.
{"formula": "CsIr(PO4)2", "space_group": "C2/m", "property": "a calculation that gave no result", "of": {"calculation": "magnetocrystalline anisotropy", "settings": {"functional": "r2SCAN", "self-consistent": false}}, "method": {"name": "magnetocrystalline anisotropy, for the crystal as relaxed in r²SCAN", "program": "dft"}, "notes": ["The remaining notes are on the crystal's structure and ground state.", "The ground state's two gaps alone don't show whether spin–orbit coupling has inverted the bands.", "With spin–orbit coupling a gap in r²SCAN is usually too narrow, unless the bands are inverted, so it needn't be nearer the real one than the gap without.", "The magnetic orders were compared without spin–orbit coupling, which is strong on Ir, and can change which is lowest.", "r²SCAN can choose the wrong magnetic order, or give one to a crystal that really has none."], "caution": "The crystal's structure or ground state is in some doubt; see the notes after the results.", "structure": {"cell": {"a": 8.108, "b": 5.215, "c": 8.766, "beta": 96.35}, "sites": [["Cs", "2a", 0, 0, 0], ["Ir", "2c", 0, 0, 0.5], ["P", "4i", 0.3743, 0, 0.6763], ["O", "4i", 0.2412, 0, 0.5339], ["O", "4i", 0.3177, 0, 0.831], ["O", "8j", 0.0113, 0.2616, 0.3426]], "relaxed_in": "r²SCAN", "starting_structure": "a calculated one, made by putting other elements into a structure from the Materials Project or the Crystallography Open Database and relaxing it with the learned potential PET-OMat"}, "ground_state": {"method": "r²SCAN", "program": "dft", "energy_above_hull_meV_per_atom": 11, "magnetic_order": "antiferromagnetic"}, "notes_on_the_results": {"notes": ["The anisotropy is not settled, since second variation couldn't be solved, and self-consistent runs alone aren't made for an order of so low a symmetry. The finest k-mesh has 54 points, with a smearing of 0.05 eV.", "The remaining notes are on the crystal's structure and ground state.", "In its magnetic order, a distortion shifts atoms by up to 0.01 Å, which is averaged out in the structure that is given.", "Without a U, the gap in r²SCAN of a compound with moments on an open d shell can be several times too narrow.", "By the formula's charges, its Ir has four 5d electrons, and in an octahedron spin–orbit coupling usually leaves such an ion with no moment (J = 0). So the real crystal may well have no moments on Ir, and no order of them. In our tests K₂OsBr₆ and Ba₂YIrO₆ kept their moments even with the coupling, though both are really non-magnetic (Warzanowski et al., doi:10.1103/PhysRevB.108.125120, 2023; and Hammerath et al., arXiv:1707.06027, 2017)."]}, "run_times": {"this_calculation": ["r²SCAN single point with force-theorem magnetic anisotropy, stopped by an error (24 atoms, 54 k-points, spin-polarised): 1.9 min on 16 vCPUs (Intel Xeon).", "r²SCAN single point (24 atoms, 54 k-points, spin-polarised): 24 s on 16 vCPUs (Intel Xeon).", "pymatgen, Ewald sums of magnetic dipoles: 2 s on 4 vCPUs (AMD EPYC).", "Together these used 37 vCPU-minutes."]}}